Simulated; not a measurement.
{"formula": "Rb6Te2O9", "space_group": "C2/c", "property": "spin–orbit splittings at the band edges", "method": {"name": "r²SCAN with spin–orbit coupling", "program": "dft", "known_error": "In our tests on 11 semiconductors with no atom heavier than tellurium, r²SCAN's split-off energies were typically 5% under the measured ones (in Carrier and Wei, arXiv:cond-mat/0403409), while its gaps are usually too narrow, and its spin splittings have had only one test against measurement (Sakano et al., arXiv:1205.3005)."}, "notes": ["The bands, and so the gap, were made self-consistent with spin–orbit coupling, with no atom moved.", "The crystal has an inversion, which with time reversal keeps every level twofold, so no band's spins are split.", "The remaining notes are on the crystal's structure and ground state.", "The gap in r²SCAN is typically 20 to 30% too narrow, by our tests."], "structure": {"cell": {"a": 12.056, "b": 12.694, "c": 11.035, "beta": 123.1}, "sites": [["Rb", "8f", 0.1275, 0.1502, 0.4752], ["Rb", "8f", 0.132, 0.3975, 0.0291], ["Rb", "8f", 0.2201, 0.3614, 0.7619], ["Te", "4e", 0, 0.3759, 0.25], ["Te", "4e", 0, 0.8965, 0.25], ["O", "4e", 0, 0.5247, 0.25], ["O", "8f", 0.0998, 0.3786, 0.4584], ["O", "8f", 0.1024, 0.0191, 0.7154], ["O", "8f", 0.1059, 0.1858, 0.9078], ["O", "8f", 0.132, 0.2926, 0.256]], "relaxed_in": "r²SCAN", "starting_structure": "a calculated one from the Materials Project"}, "values": {"r²SCAN_gap_without_the_coupling_eV": 1.56, "r²SCAN_gap_with_the_coupling_eV": 1.57, "valence_top_at": "Γ", "conduction_bottom_at": "Γ", "valence_spin_splitting_meV": 0, "valence_spin_splitting_coefficient_α_eV_Å": 0, "conduction_spin_splitting_meV": 0, "conduction_spin_splitting_coefficient_α_eV_Å": 0}, "ground_state": {"method": "r²SCAN", "program": "dft", "energy_above_hull_meV_per_atom": 0, "magnetic_order": "none"}, "notes_on_the_results": {"notes": ["Without the coupling, neither edge is a threefold level that lies clear of the other bands, so no split-off energy is given."]}, "run_times": {"this_property": ["r²SCAN+SOC single point with band energies (34 atoms, 18 k-points, with a search for the band edges over many further k-points): 36 s on 16 vCPUs (AMD EPYC)."]}}